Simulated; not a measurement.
{"formula": "KCuHgF6", "space_group": "P312", "property": "refractive index and optical absorption", "method": {"name": "r²SCAN by independent particles, moved to HSE06's gap, without excitons, local fields, phonons or spin–orbit coupling", "program": "dft", "known_error": "We have no test on magnets, and in our tests on 54 other crystals with direct gaps over 1.2 eV, it missed the refractive index measured below the gap by 3% on average."}, "notes": ["In a magnet one shift for all transitions is crude, and those within an ion's own shell, which colour many such crystals, are missing. If p, d or f levels of Hg form a band edge, spin–orbit coupling mixes them, which can brighten a weak or forbidden transition, though not one that parity forbids, and can shrink the spread between polarisations.", "Spin–orbit coupling, which is left out, narrows the band gap by an estimated 0.10 eV, and may move the onsets by as much.", "The onsets share the error of HSE06's gap. In our tests on 44 magnetic insulators of 3d metals, HSE06 missed the measured gap, mostly an edge of absorption, by 0.7 eV on average, and was usually too wide.", "Coordinates of k are in the reciprocal axes of the conventional cell.", "The remaining notes are on the crystal's structure and ground state.", "r²SCAN can choose the wrong magnetic order, or give one to a crystal that really has none."], "caution": "The crystal's structure or ground state is in some doubt; see the notes after the results.", "structure": {"cell": {"a": 5.67, "c": 5.396}, "sites": [["K", "1a", 0, 0, 0], ["Cu", "1d", "1/3", "2/3", 0.5], ["Hg", "1f", "2/3", "1/3", 0.5], ["F", "6l", 0.053, 0.3963, 0.3012]], "relaxed_in": "r²SCAN", "starting_structure": "a calculated one from the Alexandria database"}, "values": {"refractive_index_at_long_wavelengths": 1.57, "electronic_permittivity": 2.47, "refractive_index_at_589_nm": 1.61, "refractive_index_at_589_nm_by_polarisation": {"across c": 1.64, "along c": 1.55}, "birefringence_at_long_wavelengths": 0.073, "birefringence_at_589_nm": 0.091, "abbe_number": 19, "onset_of_direct_absorption_at_1_per_μm_eV": 3.58, "onset_above_band_gap_eV": 0.13, "onset_of_direct_absorption_at_10_per_μm_eV": 3.63, "direct_absorption_at_589_nm_per_μm": 0, "efficiency_of_an_ideal_solar_cell_0.5_μm_thick_by_direct_absorption_percent": 0.8}, "ground_state": {"method": "r²SCAN", "program": "dft", "energy_above_hull_meV_per_atom": 21, "magnetic_order": "ferromagnetic", "kind_of_order_is_decided_in_this_method": false}, "notes_on_the_results": {"notes": ["Every transition is moved up by 1.60 eV, which makes the least direct gap 3.58 eV, as in HSE06. The band gap in HSE06 is 3.45 eV, and without phonons nothing is absorbed between the two.", "The transition across r²SCAN's least direct gap, at a point near k = (0.66, −0.32, 0.02), is forbidden or nearly so: its Kane energy 2|p|²/m is under 0.01 eV. No transition at that point up to 3.0 eV higher has a mean Kane energy of 1 eV. But absorption is strong just above that gap, so the transition across the least direct gap doesn't describe the edge.", "Some polarisation reaches 1 per μm at 3.58 eV, and at 3.66 eV all of them do, a spread of 0.08 eV. By axis, it is first reached at 3.58 eV across c and 3.66 eV along c.", "Up to 11 eV, the mean ε₂, smoothed by 0.1 eV, has peaks of 1.1 at 3.7 eV, 3.1 at 5.1 eV, 3.7 at 5.9 eV and 1.7 at 8.2 eV.", "The remaining notes are on the crystal's structure and ground state.", "The magnetic order is undecided, since the lowest states are too close to rank with confidence.", "The gap depends on the order: in r²SCAN and on the same k-points, another state, with opposed spins and no net moment, has a gap that is 0.09 eV wider.", "Without a U, the gap in r²SCAN of a compound with moments on an open d shell can be several times too narrow."]}, "run_times": {"this_property": ["HSE06 single point with band energies (9 atoms, 4×4×4 k-mesh, bands at 5 k-points, spin-polarised): 58 s on 16 vCPUs (Intel Xeon).", "r²SCAN single point with independent-particle optics (9 atoms, 324 k-points, 77 bands, k·p interpolation between the k-points, spin-polarised): 2.3 min on 4 vCPUs (Intel Xeon).", "r²SCAN single point with independent-particle optics (9 atoms, 324 k-points, 1 k-point for the optics, 15 empty bands, spin-polarised): 1.9 min on 4 vCPUs (Intel Xeon).", "Together these used 32 vCPU-minutes."]}}